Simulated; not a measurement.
{"formula": "Ba2MnS4", "space_group": "I4/mmm", "property": "optical response and colour of a metal", "method": {"name": "r²SCAN+rVV10", "program": "dft", "known_error": "In our tests on 21 metals, its reflectance near 633 nm missed the measured one by 4 percentage points in the median, but by 19 to 28 in copper, TiN and AuAl₂, and in an earlier test by 38 in VN."}, "notes": ["The spectrum is that of independent particles, without local fields or spin–orbit coupling. The free electrons' damping isn't calculated, but taken as 0.1 eV. The transitions between bands are smeared by 0.1 eV, and their lifetimes, which would smooth peaks and dips, are left out.", "A reflectance is a flat surface's at normal incidence, and the colour is that of its mirror reflection in daylight. They and ε are means over polarisations. The film is free-standing and has that mean ε, and the sunlight is AM1.5G. The sphere is far smaller than the wavelength, and a value for a range is a mean over photon energy. The dip is the lowest clear local minimum from 390 to 750 nm, and its place is only rough.", "These are the figures of the magnetic order that is given, and can change much with that order. The plasma energy and colour can be far off if the moments are false.", "The lowest plasmon is taken as the first energy at which ε₁ rises through zero with an ε₂ under 2, or under 5 if that zero is sharp. The strongest peak of energy loss can lie far higher. Over 8 eV ε₁ often grazes zero, so the plasmon can be many eV wide, and another zero could have counted. Its energy hasn't been tested against measurement.", "The remaining notes are on the crystal's structure and ground state.", "Without a U, r²SCAN+rVV10 can turn an insulating sulfide or selenide with moments into a metal, as r²SCAN did GaV₄S₈ in our tests, though most such metals had no gap in HSE06 either.", "r²SCAN+rVV10 can give a metal moments that are too large, or that the real one lacks, and can choose the wrong order."], "structure": {"cell": {"a": 4.719, "c": 15.455}, "sites": [["Ba", "4e", 0, 0, 0.3587], ["Mn", "2a", 0, 0, 0], ["S", "4c", 0, 0.5, 0], ["S", "4e", 0, 0, 0.1568]], "relaxed_in": "r²SCAN+rVV10", "starting_structure": "a calculated one from the Alexandria database"}, "values": {"unscreened_plasma_energy_of_free_electrons_eV": 2.21, "least_unscreened_plasma_energy_over_polarisations_eV": 1.21, "polarisation_of_plasmon_and_onset": "across c", "lowest_plasmon_eV": 10.97, "interband_onset_eV": null, "reflectance_percent": {"450 nm": 35, "550 nm": 27, "633 nm": 25, "650 nm": 25}, "permittivity_at_633_nm": {"ε1": 5.7, "ε2": 4.6}, "dip_in_reflectance": {"wavelength_nm": 740, "reflectance_percent": 21}, "interband_ε2": {"0.5 eV": 5.8, "0.75 eV": 4.5, "1 eV": 3.9, "1.25 eV": 4.7, "1.5 eV": 4.4, "2 eV": 4.5, "3 eV": 4.2, "5 eV": 4.7}, "colour_CIELAB": {"L*": 59, "a*": 1, "b*": -10, "C*": 10}, "sunlight_absorbed_by_an_opaque_piece_percent": 71, "daylight_through_a_10_nm_film_percent": 56, "width_of_hyperbolic_range_eV": 0.31, "absorption_of_a_small_sphere_in_water_um2_per_um3": {"400 to 700 nm": 18, "700 to 1350 nm": 9.5}, "mean_interband_ε2_from_800_to_2500_nm": 4.5}, "ground_state": {"method": "r²SCAN+rVV10", "program": "dft", "energy_above_hull_meV_per_atom": 57, "magnetic_order": "ferromagnetic"}, "notes_on_the_results": {"notes": ["The free electrons' plasma energy is 2.21 eV (2.6 across c and 1.2 along c). The plasmon is given for light polarised across c, where the crystal conducts best. That polarisation's ε₁ first rises through zero at 0.98 eV, but with an ε₂ of 4.8 that is too damped to count as a plasmon. With such a loss a zero counts only if its width is under a fifth of its energy, and this one's width is 0.47 eV. The lowest zero that is sharp, or has little loss, is the plasmon at 10.97 eV.", "Up to 8 eV, the mean ε₂ of the transitions between bands has local peaks of 8.0 at 2.6 eV and 6.9 at 5.5 eV. For light polarised across c, the ε₂ of the transitions between bands is already over 1 at 0.3 eV, the lowest energy that is looked at, so no onset is given. A clear window, in which it stays under 1 just above the plasmon, is looked for only where the plasmon lies under 5 eV.", "Between 0.5 and 5 eV, a small sphere of it in water absorbs with its most prominent peak at 2.99 eV, where its cross-section for each volume is 41 μm² per μm³ and ε is −0.67 + 3.9i for the polarisation that absorbs most. The sphere's plasmon needs ε₁ near −3.5 and a small ε₂.", "From 0.49 eV to 0.80 eV the crystal is hyperbolic: ε₁ is negative for one polarisation and positive for another, and in both larger in size than ε₂. The loss matters least at 0.75 eV, where ε is −7.4 + 6.1i across c and 5.4 + 4.6i along c. Its lower end is set by the positive ε₁, and just beyond it ε is 4.5 + 4.6i along c. Its upper end is set by the negative ε₁, and just beyond it ε is −5.2 + 5.3i across c."]}, "run_times": {"this_property": ["r²SCAN+rVV10 single point with independent-particle optics (7 atoms, 512 k-points, 96 bands, k·p interpolation between the k-points, spin-polarised): 45 s on 16 vCPUs (AMD EPYC)."]}}